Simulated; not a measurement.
{"property": "hyperfine couplings of a paramagnetic defect, as ESR and ENDOR would see them", "host": "monoclinic HfO₂", "formula": "HfO2", "defect": "C on a site of O next to N on a site of O", "symbol": "C_O–N_O", "charge": 0, "spin_S": "1/2", "lies_on": "site 1 of O's 2 kinds (4 Hf at a mean 2.20 Å in the crystal) and site 2 of O's 2 kinds (3 Hf at a mean 2.08 Å in the crystal)", "method": "Every coupling is calculated by DFT, and not measured, in the plane-wave PAW program VASP 6.6.1 (a patched build), with the tensors as in Szász, Hornos, Marsman and Gali (Phys. Rev. B 88, 075202). Each is under its method's name: the screened hybrid HSE06; DD-PBE0, an unscreened hybrid with a share of 1/ε∞ = 0.22 of exact exchange (with ε∞ from r²SCAN in our DFT code); the meta-GGA r²SCAN; or the GGA PBEsol. With less exact exchange a trapped carrier tends to spread further. The cell has 144 sites, on r²SCAN's lattice from our DFT code, with the Γ point alone, a cutoff of 400 eV and the PAW files C, Hf_sv, N and O. The starting structure and the spin came from an earlier search over sites, shapes and spins, in r²SCAN and HSE06 in our DFT code. HSE06 relaxed it at that spin, aiming at forces under 0.05 eV/Å. Each method was then made self-consistent at that one structure and spin, from HSE06's orbitals. The contact term includes VASP's perturbative term for the core's polarisation at C, N and O, which VASP finds with a GGA's potential in every method. It leaves out the frozen core's polarisation at Hf. No quadrupole coupling is given for Hf, as the field gradient there depends too much on the PAW file or on spin–orbit coupling. The calculation is scalar-relativistic, with no spin–orbit coupling, and so has no g shift and no orbital term. It has no vibrations either. Nuclear spins, moments and abundances are from EasySpin's table, after Stone (IAEA INDC(NDS)-0658 and 0650).", "lab_check": "For nuclei other than transition-metal guests' own, the method passed its check against 73 measured couplings of 45 centres: HSE06's median error in a coupling's size was 7%, with 65 within 30%. DD-PBE0's was 7%, r²SCAN's 10% and PBEsol's 19%. HSE06's median error in 16 measured quadrupole couplings' sizes was 8%, and 58 of 71 centres had the point group of their source's model. Signs weren't checked, and many of the measured values were read from abstracts or from others' tables. Another 8 measured centres have no finished calculation.", "known_error": "In tests in HSE06 on a few centres, the largest coupling of the atom with the most spin changed by up to 7% in a cell twice as large (5 centres, in SiC, AlN, Si₃N₄ and HfO₂), by up to 3% with a higher cutoff and finer grids (9 centres), and by under 1% when relaxed further (10). In the first two of those tests, weaker couplings changed by up to 11% and 6%. All of those were at the Γ point. For five more centres in smaller cells of InGaZnO₄, In₂O₃ and ZnO, three of them at a mean-value point, the higher cutoff and finer grids changed none by over 4%. In narrower gaps the spin reaches further, and the errors are larger: for Se⁺ in Si, in PBEsol, 512 sites on a mesh changed the nearest Si's coupling by about 20%, and a weaker one by over a factor of two. Each PAW file was tested on a few small radicals or free ions, against all-electron X2C in PySCF in the same functional, with the coupling's operator by our own code. Each isotope below has VASP's error in a for the worst test with s-like spin, and for the worst with pure p or d spin, whose a comes from polarisation alone, where there was such a test. Those errors are percentages of the all-electron HSE06 value, and a positive one lies on the side away from zero. With p or d spin, much of r²SCAN's and PBEsol's difference from HSE06 in a is this error in the core's treatment, so b and the atoms' spins compare the functionals more fairly. The field gradients weren't tested in that way. Quadrupole couplings of B, Zn, Ga, Ge and In may be somewhat off. Searching 61 defects again, with three times the random moves, found a lower state at 7 of their 183 stable charges (4%).", "definitions": "Couplings are for H = S·A·I, with the state's whole spin S, and include the sign of the isotope's magnetic moment. The isotropic part a is the contact term. The axial part b is half of the dipolar principal value of largest size, so an axial tensor has a + 2b along its axis and a − b across it. At g = 2, 28.0 MHz splits a line by 1 mT. Vzz is the electric field gradient's principal value of largest size, and η is |Vxx − Vyy|/|Vzz|. In the methods other than HSE06, b and Vzz are from the principal values whose axes lie nearest to HSE06's. An atom's spin is the net spin, in electrons, of all the space that is nearer to it than to any other atom, so a vacancy's is shared among its neighbours. The parts by angular momentum are those within its PAW sphere, which misses much of a diffuse orbital and can take in some of a neighbour's. Places are in Å from the defect's middle. They and the axes are in the Cartesian frame of the primitive cell below. A small v is a vacancy.", "notes": ["In the search this charge was never the lowest, at any Fermi level in the gap, so it would be seen only out of equilibrium, as after light or irradiation."], "structure_in_HSE06": {"in_words": "One C lies 0.51 Å from a 3-fold site of O, with 1 N at 1.46 Å, 3 Hf at 2.14 to 2.31 Å and 1 O at 2.70 Å. One N lies 0.62 Å from a 4-fold site of O, with 1 C at 1.46 Å, 4 Hf at 2.09 to 2.55 Å and 3 O at 2.68 to 2.70 Å. Those two atoms are 1.46 Å apart.", "atoms_as_element_x_y_z_spin": ["C -0.62 -0.22 -0.33 0.59", "N 0.62 0.22 0.33 0.16", "Hf -0.46 -0.88 1.74 0.01", "Hf 0.10 1.55 -1.29 0.02", "Hf -2.70 -1.19 -0.60 0.03", "Hf 2.17 -1.23 -0.68 0.03", "Hf 1.78 1.81 1.93 0.02", "O 0.74 2.89 0.27 0.00", "O 0.71 -2.47 0.37 0.01", "O 1.67 0.29 -2.16 0.01", "O -2.18 -1.86 1.30 0.01", "O 0.76 0.25 3.18 0.00", "O -1.66 -2.75 -1.35 0.03", "O -1.60 0.70 2.30 0.01", "O -0.66 0.82 -3.13 0.00"]}, "spin_on_all_atoms_by_element": {"HSE06": {"C": 0.59, "Hf": 0.12, "N": 0.16, "O": 0.14}, "DD-PBE0": {"C": 0.59, "Hf": 0.12, "N": 0.16, "O": 0.14}, "r²SCAN": {"C": 0.59, "Hf": 0.12, "N": 0.15, "O": 0.14}, "PBEsol": {"C": 0.53, "Hf": 0.15, "N": 0.16, "O": 0.16}}, "isotopes": {"¹³C": {"I": "1/2", "γ/2π_MHz/T": 10.708, "natural_abundance_percent": 1.07, "tests_on_radicals": {"with s-like spin": {"all_electron_a_in_HSE06_MHz": 288, "VASP's_error_percent": {"HSE06": 1, "r²SCAN": 9, "PBEsol": 5}}, "with pure p spin": {"all_electron_a_in_HSE06_MHz": 83.2, "VASP's_error_percent": {"HSE06": 5, "r²SCAN": 40, "PBEsol": 19}}, "VASP's_error_in_b_in_HSE06_percent": 3}}, "¹⁴N": {"I": "1", "γ/2π_MHz/T": 3.078, "Q_barn": 0.02044, "natural_abundance_percent": 99.632, "tests_on_radicals": {"with s-like spin": {"all_electron_a_in_HSE06_MHz": 127, "VASP's_error_percent": {"HSE06": 2, "r²SCAN": 13, "PBEsol": 5}}, "with pure p spin": {"all_electron_a_in_HSE06_MHz": 26.2, "VASP's_error_percent": {"HSE06": 6, "r²SCAN": 67, "PBEsol": 22}}, "VASP's_error_in_b_in_HSE06_percent": 3}}, "¹⁷⁷Hf": {"I": "7/2", "γ/2π_MHz/T": 1.728, "Q_barn": 3.37, "natural_abundance_percent": 18.6, "tests_on_radicals": {"with pure d spin": "none", "with s-like spin": {"all_electron_a_in_HSE06_MHz": 511, "VASP's_error_percent": {"HSE06": 10, "r²SCAN": 10, "PBEsol": 12}}, "VASP's_error_in_b_in_HSE06_percent": -7}}, "¹⁷O": {"I": "5/2", "γ/2π_MHz/T": -5.774, "Q_barn": -0.0256, "natural_abundance_percent": 0.038, "tests_on_radicals": {"with s-like spin": {"all_electron_a_in_HSE06_MHz": -275, "VASP's_error_percent": {"HSE06": 3, "r²SCAN": 15, "PBEsol": 6}}, "with pure p spin": {"all_electron_a_in_HSE06_MHz": -58.8, "VASP's_error_percent": {"HSE06": 5, "r²SCAN": 69, "PBEsol": 19}}, "VASP's_error_in_b_in_HSE06_percent": 2}}}, "about_the_shells": "No symmetry was imposed on the runs. The approximate point group has those of the crystal's operations that keep the nearby atoms within 0.07 Å (0.2 Å in a flexible network, if its bonds match), and the main spins and their couplings within 15%, in HSE06 or on a mesh if one was run. Spins and tensors are averaged over it, since the supercell and its k-point often have less symmetry than the defect. Where they split like nuclei by more than that, the group found is too low. A shell is the nuclei of one element that lie about as far from the defect's middle and whose principal values match within about 5% of the largest, by symmetry or by chance. Its values are their mean, and its place, neighbours and axis are those of one of them. Only the defect's own atoms, those with the most spin and the most strongly coupled are given, and none that lies nearly as close to the defect's image in the next cell. The values are for one frozen structure, whose spin can be gathered on fewer atoms than ESR finds. A real centre that hops or tunnels between like distortions shows their average, and one on another of the host's sites may differ.", "approximate_point_group": "C1", "shells": [{"nucleus": "¹³C", "count": 1, "role": "the defect's own and the one with the most spin in HSE06", "place_Å": "-0.62 -0.22 -0.33", "neighbours": "1 N at 1.46 Å and 3 Hf at 2.14 to 2.31 Å", "spin_on_each_atom": {"HSE06": 0.595, "DD-PBE0": 0.589, "r²SCAN": 0.593, "PBEsol": 0.525}, "spin_in_its_sphere_in_HSE06": {"s": 0.018, "p": 0.278}, "isotropic_a_MHz": {"HSE06": 57.9, "DD-PBE0": 56.0, "r²SCAN": 110, "PBEsol": 40.3}, "core's_part_of_a_in_HSE06_MHz": -58.8, "axial_b_MHz": {"HSE06": 51.4, "DD-PBE0": 51.0, "r²SCAN": 53.5, "PBEsol": 44.8}, "principal_values_in_HSE06_MHz": [161, 8.44, 4.64], "axis_of_b_in_HSE06": "-0.40 0.81 0.44"}, {"nucleus": "¹⁴N", "count": 1, "role": "the defect's own", "place_Å": "0.62 0.22 0.33", "from_the_nearest_atom_with_the_most_spin_Å": 1.46, "neighbours": "1 C at 1.46 Å and 4 Hf at 2.09 to 2.55 Å", "spin_on_each_atom": {"HSE06": 0.156, "DD-PBE0": 0.156, "r²SCAN": 0.15, "PBEsol": 0.162}, "spin_in_its_sphere_in_HSE06": {"s": 0.003, "p": 0.086}, "isotropic_a_MHz": {"HSE06": 3.1, "DD-PBE0": 2.81, "r²SCAN": 8.73, "PBEsol": 0.98}, "core's_part_of_a_in_HSE06_MHz": -7.17, "axial_b_MHz": {"HSE06": 7.69, "DD-PBE0": 7.71, "r²SCAN": 7.28, "PBEsol": 7.56}, "principal_values_in_HSE06_MHz": [18.5, -4.63, -4.54], "axis_of_b_in_HSE06": "-0.44 0.77 0.45", "quadrupole_coupling_eQVzz/h_MHz": {"HSE06": 2.67, "DD-PBE0": 2.67, "r²SCAN": 2.76, "PBEsol": 2.39}, "η_in_HSE06": 0.61}, {"nucleus": "¹⁷⁷Hf", "count": 1, "place_Å": "2.17 -1.23 -0.68", "from_the_nearest_atom_with_the_most_spin_Å": 2.99, "neighbours": "6 O at 2.07 to 2.19 Å and 1 N at 2.35 Å", "spin_on_each_atom": {"HSE06": 0.027, "DD-PBE0": 0.028, "r²SCAN": 0.028, "PBEsol": 0.032}, "spin_in_its_sphere_in_HSE06": {"s": 0.001, "p": 0.002, "d": 0.019}, "isotropic_a_MHz": {"HSE06": 36.9, "DD-PBE0": 37.4, "r²SCAN": 36.6, "PBEsol": 41.6}, "axial_b_MHz": {"HSE06": 3.41, "DD-PBE0": 3.46, "r²SCAN": 3.21, "PBEsol": 3.67}, "principal_values_in_HSE06_MHz": [43.7, 33.7, 33.2], "axis_of_b_in_HSE06": "-0.25 0.78 0.58"}, {"nucleus": "¹⁷⁷Hf", "count": 1, "place_Å": "-2.70 -1.19 -0.60", "from_the_nearest_atom_with_the_most_spin_Å": 2.31, "neighbours": "6 O at 2.02 to 2.36 Å and 1 C at 2.31 Å", "spin_on_each_atom": {"HSE06": 0.034, "DD-PBE0": 0.035, "r²SCAN": 0.033, "PBEsol": 0.045}, "spin_in_its_sphere_in_HSE06": {"d": 0.026}, "isotropic_a_MHz": {"HSE06": -26.5, "DD-PBE0": -25.8, "r²SCAN": -35.3, "PBEsol": -19.5}, "axial_b_MHz": {"HSE06": 1.88, "DD-PBE0": 1.89, "r²SCAN": 1.85, "PBEsol": 1.94}, "principal_values_in_HSE06_MHz": [-28.7, -28.0, -22.7], "axis_of_b_in_HSE06": "-0.35 0.80 0.48"}, {"nucleus": "¹⁷O", "count": 1, "place_Å": "-1.66 -2.75 -1.35", "from_the_nearest_atom_with_the_most_spin_Å": 2.92, "neighbours": "3 Hf at 2.02 to 2.14 Å", "spin_on_each_atom": {"HSE06": 0.029, "DD-PBE0": 0.029, "r²SCAN": 0.03, "PBEsol": 0.032}, "spin_in_its_sphere_in_HSE06": {"s": 0.001, "p": 0.017}, "isotropic_a_MHz": {"HSE06": -8.77, "DD-PBE0": -8.6, "r²SCAN": -10.5, "PBEsol": -6.96}, "core's_part_of_a_in_HSE06_MHz": 2.93, "axial_b_MHz": {"HSE06": -3.84, "DD-PBE0": -3.87, "r²SCAN": -4.12, "PBEsol": -4.06}, "principal_values_in_HSE06_MHz": [-16.5, -5.0, -4.87], "axis_of_b_in_HSE06": "0.68 0.73 0.00", "quadrupole_coupling_eQVzz/h_MHz": {"HSE06": -0.59, "DD-PBE0": -0.56, "r²SCAN": -0.46, "PBEsol": -0.43}, "η_in_HSE06": 0.94}, {"nucleus": "¹⁷⁷Hf", "count": 1, "place_Å": "1.78 1.81 1.93", "from_the_nearest_atom_with_the_most_spin_Å": 3.87, "neighbours": "6 O at 2.05 to 2.25 Å and 1 N at 2.55 Å", "spin_on_each_atom": {"HSE06": 0.015, "DD-PBE0": 0.016, "r²SCAN": 0.017, "PBEsol": 0.019}, "spin_in_its_sphere_in_HSE06": {"p": 0.001, "d": 0.011}, "isotropic_a_MHz": {"HSE06": 11.7, "DD-PBE0": 11.9, "r²SCAN": 11.3, "PBEsol": 12.3}, "axial_b_MHz": {"HSE06": 1.46, "DD-PBE0": 1.49, "r²SCAN": 1.46, "PBEsol": 1.68}, "principal_values_in_HSE06_MHz": [14.7, 10.6, 9.96], "axis_of_b_in_HSE06": "0.77 0.45 0.45"}, {"nucleus": "¹⁷⁷Hf", "count": 1, "place_Å": "-0.46 -0.88 1.74", "from_the_nearest_atom_with_the_most_spin_Å": 2.17, "neighbours": "5 O at 2.02 to 2.40 Å, 1 N at 2.09 Å and 1 C at 2.17 Å", "spin_on_each_atom": {"HSE06": 0.006, "DD-PBE0": 0.006, "r²SCAN": 0.005, "PBEsol": 0.01}, "spin_in_its_sphere_in_HSE06": {"d": 0.002}, "isotropic_a_MHz": {"HSE06": -11.3, "DD-PBE0": -11.2, "r²SCAN": -14.8, "PBEsol": -10.4}, "axial_b_MHz": {"HSE06": 0.35, "DD-PBE0": 0.36, "r²SCAN": 0.32, "PBEsol": 0.38}, "principal_values_in_HSE06_MHz": [-11.9, -11.5, -10.6], "axis_of_b_in_HSE06": "0.87 -0.38 0.31"}, {"nucleus": "¹⁷O", "count": 1, "place_Å": "-1.69 2.47 -1.42", "from_the_nearest_atom_with_the_most_spin_Å": 3.1, "neighbours": "3 Hf at 2.02 to 2.14 Å", "spin_on_each_atom": {"HSE06": 0.016, "DD-PBE0": 0.016, "r²SCAN": 0.017, "PBEsol": 0.018}, "spin_in_its_sphere_in_HSE06": {"s": 0.001, "p": 0.008}, "isotropic_a_MHz": {"HSE06": -4.09, "DD-PBE0": -4.04, "r²SCAN": -5.14, "PBEsol": -3.33}, "core's_part_of_a_in_HSE06_MHz": 1.3, "axial_b_MHz": {"HSE06": -1.77, "DD-PBE0": -1.79, "r²SCAN": -1.98, "PBEsol": -1.85}, "principal_values_in_HSE06_MHz": [-7.64, -2.43, -2.21], "axis_of_b_in_HSE06": "0.17 0.81 -0.56", "quadrupole_coupling_eQVzz/h_MHz": {"HSE06": -0.85, "DD-PBE0": -0.82, "r²SCAN": -0.72, "PBEsol": -0.72}, "η_in_HSE06": 0.56}], "agreement_between_methods": {"about": "Each is against HSE06. The overlap is 1 − Σ|s − s′|/Σ(|s| + |s′|) over all atoms, and is 1 where their spins are the same. The counts and the mean are over the shells above that have a principal value of 5 MHz or more in HSE06, and the mean is of the changes' sizes, in the principal value whose axis lies nearest to that of HSE06's largest. DD-PBE0 has nearly HSE06's share of exact exchange in this host, so their agreement is little test.", "DD-PBE0": {"overlap_of_the_atoms'_spins": 0.99, "shells_with_the_same_sign_of_a": "8 of 8", "same_strongest_shell": true, "mean_change_in_the_largest_principal_value_percent": 1}, "r²SCAN": {"overlap_of_the_atoms'_spins": 0.99, "shells_with_the_same_sign_of_a": "8 of 8", "same_strongest_shell": true, "mean_change_in_the_largest_principal_value_percent": 20}, "PBEsol": {"overlap_of_the_atoms'_spins": 0.93, "shells_with_the_same_sign_of_a": "8 of 8", "same_strongest_shell": true, "mean_change_in_the_largest_principal_value_percent": 13}}, "host_crystal": {"space_group": "P2_1/c", "primitive_cell_Å": ["5.1136 0.0000 -0.0068", "0.0000 5.1816 0.0000", "-0.8647 0.0000 5.2237"], "supercell_matrix": [[-1, 2, -1], [1, 2, 1], [2, -1, -1]], "nearest_image_Å": 12.4}, "run_times": ["a rough start in PBEsol or PBEsol+U, an HSE06 relaxation, and the couplings in HSE06 and then in the three other methods, in VASP (144 atoms): 6,502 s on 16 vCPUs (AMD EPYC)."]}